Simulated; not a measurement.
{"formula": "K3Y2BiS6", "space_group": "C2/m", "property": "band gap", "method": {"name": "HSE06, without phonons or spin–orbit coupling, but for the values that name the coupling", "program": "dft", "known_error": "In our tests on 56 compounds of Tl, Pb or Bi, HSE06 without spin–orbit coupling missed the measured gap by 0.5 eV on average, and was usually too wide."}, "notes": ["HSE06's band edges were sought on its k-mesh, at points where the ground state's bands lie at or near their edges, and where its own levels pointed to a narrower gap. So a place that symmetry doesn't fix is usually taken from those bands, and is only rough.", "The change that spin–orbit coupling makes to the gap is from HSE06 made self-consistent with it.", "In our tests on 16 gaps under 4 eV, HSE06 with the coupling was 0.2 eV narrower than measured on average, and it can be 1 eV narrower in an ionic crystal.", "Coordinates of k are in the reciprocal axes of the conventional cell."], "structure": {"cell": {"a": 7.032, "b": 12.176, "c": 7.635, "beta": 107.88}, "sites": [["K", "2a", 0, 0, 0], ["K", "4g", 0, 0.336, 0], ["Y", "4h", 0, 0.1669, 0.5], ["Bi", "2d", 0, 0.5, 0.5], ["S", "4i", 0.2278, 0, 0.7065], ["S", "8j", 0.2397, 0.3295, 0.7073]], "relaxed_in": "r²SCAN+rVV10", "starting_structure": "a calculated one from the Alexandria database"}, "values": {"band_gap_eV": 3.57, "gap_type": "indirect", "valence_top_at": "near k = (0.23, 0.02, −0.08)", "conduction_bottom_at": "zone-boundary point k = (0, 1, 0)", "least_direct_gap_eV": 3.89, "least_direct_gap_at": "near k = (0, 0.76, 0)", "band_gap_with_spin_orbit_eV": 3.12, "least_direct_gap_with_spin_orbit_eV": 3.15}, "ground_state": {"method": "r²SCAN+rVV10", "program": "dft", "energy_above_hull_meV_per_atom": 0, "band_gap_eV": 3.04, "band_gap_with_spin_orbit_eV": 2.71, "magnetic_order": "none"}, "run_times": {"this_property": ["HSE06 single point with band energies, 2 runs (12 atoms): 16 s (18 k-points, bands at 3 k-points) and 30 s (3×3×3 k-mesh, bands at 8 k-points) on 16 vCPUs.", "HSE06+SOC single point with band energies (12 atoms, 18 k-points, bands at 3 k-points): 45 s on 16 vCPUs (AMD EPYC).", "Together these used 24 vCPU-minutes."]}}